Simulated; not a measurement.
{"formula": "K2Na(NH2)3", "space_group": "P4_2/m", "property": "surface energy and band edges", "of": {"face": "(1 0 0)", "termination": "half a plane of K, with Na at 0.95 Å beneath it as cut"}, "method": {"name": "r²SCAN on a slab, with HSE06 for the band edges that are marked so", "program": "dft", "known_error": "In our tests on ten faces, ionisation energies were on average 0.4 eV off in HSE06 and 0.8 in r²SCAN, and up to 1.1 and 1.7 too low (MgO), and seven faces' affinities 0.3 and 0.4 eV off on average, and up to 0.9 and 1.2; the surface energy is untested."}, "notes": ["The band edges are the crystal's own, and leave out the face's states in the gap.", "The cut leaves half of one plane on each side, and a face that ends in a whole plane can have very different values.", "The slab is bare and stoichiometric. A learned potential (PET-OMat) chose its cut and starting positions, from which r²SCAN relaxed it, with its middle held. A reconstruction may have been missed.", "The remaining notes are on the crystal's structure and ground state.", "The gap in r²SCAN is typically 20 to 30% too narrow, by our tests."], "caution": "Some of these results are doubtful; see the notes after them.", "structure": {"cell": {"a": 6.995, "c": 12.298}, "sites": [["K", "2a", 0, 0, 0], ["K", "2f", 0.5, 0.5, 0.25], ["K", "4i", 0, 0.5, 0.152], ["Na", "4j", 0.3647, 0.3287, 0], ["N", "4j", 0.2749, 0.6599, 0], ["N", "8k", 0.1894, 0.7324, 0.3356], ["H", "8k", 0.0611, 0.668, 0.3521], ["H", "8k", 0.1512, 0.8344, 0.2802], ["H", "8k", 0.2501, 0.2927, 0.4351]], "relaxed_in": "r²SCAN", "starting_structure": "a measured one from the Crystallography Open Database", "slab": {"atoms": 144, "thickness_A": 21.0, "surface_cell": {"a": 7.0, "b": 12.3, "gamma": 90.0}}}, "values": {"surface_energy_J_per_m2": 0.3, "ionisation_energy_eV": 3.27, "electron_affinity_eV": 0.65, "ionisation_energy_hse06_eV": 3.89, "electron_affinity_hse06_eV": 0.38, "gap_at_face_eV": 2.44, "empty_surface_states_below_conduction_bottom_eV": 0.17, "tensile_surface_stress_averaged_over_directions_N_per_m": 0.0, "outer_atoms_move_out_from_slab_middle_A": {"K": -0.39}}, "ground_state": {"method": "r²SCAN", "program": "dft", "energy_above_hull_meV_per_atom": 0, "magnetic_order": "none"}, "notes_on_the_results": {"notes": ["Relaxing moves H atoms by up to 2.8 Å, so the values are of a face that has rearranged, and may no longer end as it was cut.", "The lowest of the face's empty states lies only 0.82 eV under the vacuum level, and so may reach well outside the face.", "The cut breaks 9.3 K–N (2.87 to 2.91 Å) and 4.6 Na–N (2.40 to 2.52 Å) bonds per nm², besides 7.0 K–N (3.08 to 3.63 Å) contacts, for the two new faces together.", "Another cut of this face gives 0.28 J/m², as the mean of its two sides."]}, "run_times": {"this_property": ["The learned potential PET-OMat, first guess at the structure, which DFT may not use (48 atoms): 16 s on 4 vCPUs (Intel Xeon).", "The learned potential PET-OMat, screening and relaxations of candidate slabs, 5 runs: from 5.3 min (at most 128 atoms, 1 face) to 30 min (at most 200 atoms, 10 faces) on 16 vCPUs (AMD EPYC), summing to 58 min.", "r²SCAN relaxation in a fixed cell, 10 runs (cell with vacuum): from 41 s (96 atoms, 6 k-points, 7 steps) to 2.7 min (240 atoms, 4 k-points, 6 steps) on 16 vCPUs (AMD EPYC), summing to 14 min.", "r²SCAN single point, 26 runs: from 11 s (96 atoms, 2 k-points, cell with vacuum) to 4.1 min (144 atoms, 32 k-points, cell with vacuum) on 16 vCPUs (AMD EPYC), summing to 21 min.", "r²SCAN single point, 3 runs (48 atoms): from 15 s (18 k-points) to 22 s (24 k-points) on 4 vCPUs (AMD EPYC), summing to 55 s.", "r²SCAN single point with band energies, 5 runs (6 k-points, cell with vacuum): from 65 s (144 atoms, bands at 17 k-points) to 3.8 min (240 atoms, bands at 14 k-points) on 16 vCPUs (AMD EPYC), summing to 10 min.", "r²SCAN single point with band energies, 2 runs (48 atoms, 18 k-points, bands at 1 k-point): 15 s each on 4 vCPUs (AMD EPYC).", "HSE06 single point with band energies (48 atoms, 18 k-points, bands at 1 k-point): 23 s on 16 vCPUs (AMD EPYC).", "HSE06 single point, 5 runs (2 k-points, cell with vacuum): from 36 s (96 atoms) to 2.2 min (144 atoms) on 16 vCPUs (AMD EPYC), summing to 5.0 min.", "Together these used 29 vCPU-hours.", "These runs were for 7 cuts of its faces together."]}}